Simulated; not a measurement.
{"formula": "CsNa(NH2)2", "space_group": "P3_221", "property": "refractive index and optical absorption", "method": {"name": "r²SCAN by independent particles, moved to HSE06's gap, without excitons, local fields, phonons or spin–orbit coupling", "program": "dft", "known_error": "In our tests on 54 crystals with direct gaps over 1.2 eV, it missed the refractive index measured below the gap by 3% on average, while Abbe numbers were about a quarter too high, and absorption near the edge was often only half the measured."}, "notes": ["The onsets share the error of HSE06's gap. In our tests on 150 semiconductors to which it gave 1 to 4 eV, HSE06 missed the measured gap by 0.3 eV on average, and was up to about 1 eV too narrow in ionic ones.", "The remaining notes are on the crystal's structure and ground state.", "The gap in r²SCAN is typically 20 to 30% too narrow, by our tests."], "caution": "The crystal's structure or ground state is in some doubt; see the notes after the results.", "structure": {"cell": {"a": 6.57, "c": 9.156}, "sites": [["Cs", "3a", 0.4813, 0, "2/3"], ["Na", "3b", 0.9725, 0, "1/6"], ["N", "6c", 0.1006, 0.7853, 0.0273], ["H", "6c", 0.0801, 0.6425, 0.9704], ["H", "6c", 0.1364, 0.4084, 0.727]], "relaxed_in": "r²SCAN", "starting_structure": "a guess, made by putting other elements into another crystal's structure, and relaxing or resizing it with learned potentials"}, "values": {"refractive_index_at_long_wavelengths": 1.62, "electronic_permittivity": 2.63, "refractive_index_at_589_nm": 1.65, "refractive_index_at_589_nm_by_polarisation": {"across c": 1.64, "along c": 1.69}, "birefringence_at_long_wavelengths": 0.035, "birefringence_at_589_nm": 0.05, "abbe_number": 25, "onset_of_direct_absorption_at_1_per_μm_eV": 3.52, "onset_above_band_gap_eV": 0.21, "onset_of_direct_absorption_at_10_per_μm_eV": 5.13, "direct_absorption_at_589_nm_per_μm": 0, "efficiency_of_an_ideal_solar_cell_0.5_μm_thick_by_direct_absorption_percent": 1.1}, "ground_state": {"method": "r²SCAN", "program": "dft", "energy_above_hull_meV_per_atom": 0, "magnetic_order": "none"}, "notes_on_the_results": {"notes": ["Every transition is moved up by 0.80 eV, which makes the least direct gap 3.43 eV, as in HSE06. The band gap in HSE06 is 3.31 eV, and without phonons nothing is absorbed between the two.", "The transition across r²SCAN's least direct gap, at Γ, is weak: its Kane energy 2|p|²/m is 0.18 eV, as a mean over polarisations (0.27 across c and 0.00 along c). That is summed over the 2 transitions within about 0.03 eV of the lowest. The first transition at that point whose mean Kane energy is 1 eV or more lies 1.96 eV higher.", "Some polarisation reaches 1 per μm at 3.49 eV, and at 3.98 eV all of them do, a spread of 0.48 eV. By axis, it is first reached at 3.98 eV across c and 3.49 eV along c.", "Up to 10 eV, the mean ε₂, smoothed by 0.1 eV, has peaks of 1.9 at 6.2 eV and 2.0 at 8.2 eV.", "The remaining notes are on the crystal's structure and ground state.", "The crystal's relaxation moved far from the starting structure."]}, "run_times": {"this_property": ["HSE06 single point with band energies (24 atoms, 36 k-points, bands at 3 k-points): 40 s on 16 vCPUs (Intel Xeon).", "r²SCAN single point with independent-particle optics (24 atoms, 75 k-points, 121 bands, k·p interpolation between the k-points): 69 s on 4 vCPUs (Intel Xeon).", "r²SCAN single point with independent-particle optics (24 atoms, 75 k-points, 1 k-point for the optics, 39 empty bands): 31 s on 4 vCPUs (Intel Xeon).", "Together these used 17 vCPU-minutes."]}}